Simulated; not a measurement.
{"formula": "La2CrC2", "space_group": "C2/m", "property": "magnetic ground state among collinear orders", "method": {"name": "r²SCAN", "program": "dft", "known_error": "On metals of V to Ni other than oxides and halides in our tests, it told rightly whether a magnet has a net moment or is an antiferromagnet in 82 of 96, made strong magnets' net moments 14% too large on average, and gave moments to 13 of 22 that have no magnetic order. Its competing phases and elements may have used any of our builds. Put on one zero, their energies agreed within 0.13 meV per atom in nine of ten, but about one magnetic run in fifty ended in another state."}, "notes": ["The moments are spins alone, and a site's is that within a sphere whose radius is about 0.4 of its atom's shortest bond.", "A label such as La1 counts that element's sites, in the structure's order.", "r²SCAN puts the magnetic metals Cr, Fe and Co too low in energy beside many of their compounds, so one that has been made can seem unstable, most of all where that element is among its competing phases.", "Plain r²SCAN's moments in the antiferromagnetic metals that we tested were about right where the measured ones are large, but 1 to 2 μB too high where those are about 2 μB or less. Plain r²SCAN also gives moments, small or large, to many metals that have no magnetic order."], "caution": "Some of these results are doubtful; see the notes after them.", "structure": {"cell": {"a": 11.504, "b": 5.508, "c": 6.876, "beta": 121.48}, "sites": [["La", "4i", 0.0405, 0, 0.2941], ["La", "4i", 0.3135, 0, 0.8633], ["Cr", "4i", 0.3698, 0, 0.3701], ["C", "4i", 0.1935, 0, 0.129], ["C", "4i", 0.4946, 0, 0.7037]], "relaxed_in": "r²SCAN", "starting_structure": "a calculated one from the Alexandria database"}, "values": {"magnetic_order": "antiferromagnetic", "kind_of_order_is_decided_in_this_method": false, "net_moment_μB_per_formula_unit": 0.0, "site_moments_μB": {"La1": [0.03, -0.03], "Cr": [0.61, -0.61], "C1": [0.06, -0.06], "C2": [0.08, -0.08]}, "list_of_orders": [{"order": "spins opposed in half of the Cr–Cr pairs at 4.85 Å, half at 5.14 Å and none at 6.87 Å", "energy_meV_per_magnetic_atom": -2.3}, {"order": "spins opposed in all of the Cr–Cr pairs at 4.85 Å, all at 5.14 Å and none at 6.87 Å", "energy_meV_per_magnetic_atom": -2.3}, {"order": "the ground state's order (spins opposed in none of the Cr–Cr pairs at 4.85 Å, all at 5.14 Å and all at 6.87 Å)", "energy_meV_per_magnetic_atom": -1.2}, {"order": "parallel spins", "energy_meV_per_magnetic_atom": 0}]}, "ground_state": {"method": "r²SCAN", "program": "dft", "energy_above_hull_meV_per_atom": 79}, "notes_on_the_results": {"notes": ["By their coarse meshes of k-points, the list's energies can be several meV off.", "The magnetic order is undecided, since the lowest states are too close to rank with confidence. One of them has a net moment of 0.5 μB per formula unit, and the values are for another. Spins are parallel out to 4.85 Å, and opposed in all of the Cr–Cr pairs at 5.14 Å and in none at 5.51 Å. The spins form (001) layers 1.5 to 4.3 Å apart, two up and two down.", "This is the lowest state found from 19 collinear starts. The list's distances and energies, per Cr, are from rougher runs with fewer k-points, on the structure relaxed from parallel spins. With the two compared states relaxed and with the full k-points, this state lies 3.1 meV per Cr below parallel spins. The order that is lowest in the list has no final run to set against this one, so the pattern of the opposed spins is in doubt. The list leaves out further states, from +0.4 up."]}}